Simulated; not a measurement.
{"formula": "Li2In", "space_group": "Cmcm", "property": "Seebeck coefficient against doping and temperature", "of": {"carriers": "holes"}, "method": {"name": "Boltzmann equation at a constant relaxation time, on r²SCAN's bands with spin–orbit coupling", "program": "The DFT code and BoltzTraP2 26.3.1", "known_error": "In our tests on six undoped semimetals at 300 K, it had the wrong sign in four, and missed the measured coefficients by 9 to 177 μV/K. In later tests with the DFT code on ScAs and WSi₂, whose bands overlap by over 1 eV, it had the right signs, and missed their small coefficients by up to 7 μV/K. Our only test on a doped crystal whose bands overlap by over 0.1 eV in r²SCAN was Cu₃SbSe₄, which is really a semiconductor, and there it missed measured coefficients by up to 340 μV/K."}, "notes": ["Each mass is that of one parabolic band with as many holes and the same conductivity or Seebeck coefficient. Those are of the holes alone, and count the undoped crystal's own among them.", "The values without an axis are for grains of all orientations side by side.", "While one sign of carrier conducts, the coefficient depends on how the relaxation time changes with energy, and not on its length. The second set of values has scattering in proportion to the density of states, which in doped crystals missed measurements by more, nearly always falling short, and sometimes had the wrong sign. Among undoped semimetals it had the measured sign in CoSi, NbP, NbAs, TaAs and ScAs, but on r²SCAN's bands not in Fe₂VAl.", "Doping only moves the Fermi level in the static crystal's bands, which is crude at 10²¹ per cm³. Phonon drag and polarons are left out, and whether the crystal can be so doped or so heated isn't calculated."], "caution": "Some of these results are doubtful; see the notes after them.", "structure": {"cell": {"a": 4.736, "b": 9.968, "c": 4.724}, "sites": [["Li", "4c", 0, 0.0895, 0.25], ["Li", "4c", 0, 0.7422, 0.25], ["In", "4c", 0, 0.4132, 0.25]], "relaxed_in": "r²SCAN", "starting_structure": "a calculated one from the Materials Project"}, "values": {"seebeck_coefficient_microvolt_per_K": null}, "ground_state": {"method": "r²SCAN", "program": "dft", "energy_above_hull_meV_per_atom": 0, "magnetic_order": "none"}, "notes_on_the_results": {"notes": ["The interpolation puts a band edge 49 meV beyond every calculated level, which is more than our check allows. So the figures are only a guide, and aren't counted as this crystal's values.", "The undoped crystal's own electrons and holes change the coefficient by 10 μV/K or more up to 10²⁰ per cm³ at 300 K, up to 10²¹ at 600 K and up to 10²¹ at 900 K, and the second set's often at heavier doping and lower temperature too. Those values hang on the overlap, and on giving electrons and holes the same relaxation time. r²SCAN can close a real gap.", "The bands have an overlap of 3.21 eV, against an overlap of 3.38 eV without spin–orbit coupling. A narrow gap or an overlap can change much with the method, and these results with it.", "Within 0.3 eV of their top, the valence bands have maxima at a point near k = (0, 0.14, 0.5) (2 valleys), at a point near k = (0.24, 0.98, 0) (2 valleys, 0.06 eV lower) and at a point near k = (0.08, 0.85, 0) (4 valleys, 0.18 eV lower). Here k is in the reciprocal axes of the conventional cell. Valleys with a barrier of under 15 meV between them count as one.", "BoltzTraP2 interpolated the bands from 842 k-points that symmetry leaves distinct, and misses further points in and around the overlap by about 12 meV.", "If the real crystal has a gap, even HSE06 may leave it too narrow or closed, since the structure was relaxed without one, which can move the bonds that set it.", "The undoped values hang on the overlap, and the coefficient above all on the assumption that electrons and holes have the same relaxation time. At 300, 600 and 900 K the two sets disagree even in its sign, so the bands alone don't settle it.", "The highest power factor is sought among the dopings of 10¹⁷ to 10²¹ per cm³ that give the coefficient the carriers' own sign, and leave the Fermi level within 0.5 eV of the overlap. At 300, 600 and 900 K it is still rising at one of those limits. At 300, 600 and 900 K its coefficient is under 100 μV/K in size, so the carriers' own conduction of heat would leave a poor thermoelectric.", "The remaining notes are on the crystal's structure and ground state.", "Learned potentials relaxed some other structures of this formula and put them higher, and DFT didn't calculate them, so one may still be lower."]}, "run_times": {"this_property": ["r²SCAN+SOC single point with band energies, 4 runs (6 atoms, 432 k-points): from 10 s (bands at 69 k-points) to 27 s (bands at 257 k-points) on 16 vCPUs, summing to 73 s.", "BoltzTraP2, band interpolation and Boltzmann transport (6 atoms, 7 bands, 842 irreducible k-points): 36 s on 4 vCPUs (AMD EPYC).", "BoltzTraP2, band interpolation and search for valleys (6 atoms, 7 bands, 842 irreducible k-points): 28 s on 4 vCPUs (AMD EPYC).", "Together these used 24 vCPU-minutes."]}}